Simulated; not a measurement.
{"formula": "CaYGa3", "space_group": "Cmcm", "property": "Bader charges", "method": {"name": "r²SCAN, with Bader's analysis of the density", "program": "our DFT code", "known_error": "In our tests on over 100 crystals, our DFT code's and VASP's mean charges of an element differed by 0.01 e in the median, and by about 0.3 e at most, in perchlorates, where our DFT code's match a calculation with all the electrons."}, "notes": ["Sites are numbered by element in the order of the structure's list, and are given only where an element's atoms differ by 0.05 e or more.", "A Bader charge is not an oxidation state: in a salt it's usually smaller, and in an alloy it also counts how the atoms share the space.", "Our own script averages the atoms' charges, and gives any maximum of the density on a bond between two like atoms of a non-metal or metalloid to those atoms.", "Electrons between the atoms, as in an electride, count as an atom's unless the density has a maximum there."], "caution": "The crystal's structure or ground state is in some doubt; see the notes after the results.", "structure": {"cell": {"a": 4.381, "b": 25.484, "c": 4.166}, "sites": [["Ca", "4c", 0, 0.0733, 0.25], ["Y", "4c", 0, 0.7976, 0.25], ["Ga", "4c", 0, 0.3798, 0.25], ["Ga", "4c", 0, 0.4757, 0.25], ["Ga", "4c", 0, 0.6771, 0.25]], "relaxed_in": "r²SCAN", "starting_structure": "a calculated one from the Alexandria database"}, "values": {"mean_charges_e": {"Ca": 1.4, "Y": 1.59, "Ga": -1.0}, "charges_of_unlike_sites_e": {"Ga1": -0.91, "Ga2": -0.67, "Ga3": -1.41}, "mean_basin_volumes_Å3": {"Ca": 14.9, "Y": 18.3, "Ga": 27.7}}, "ground_state": {"method": "r²SCAN", "program": "our DFT code", "energy_above_hull_meV_per_atom": 44, "magnetic_order": "none"}, "notes_on_the_results": {"notes": ["The remaining notes are on the crystal's structure and ground state.", "Another structure of this formula, one from Alexandria in space group Cmcm too but with its atoms arranged differently, lies 42 meV per atom below the crystal."]}, "run_times": {"this_property": ["Our DFT code, r²SCAN single point with Bader charges (10 atoms, 384 k-points): 40 s on 4 vCPUs (Intel Xeon)."]}}